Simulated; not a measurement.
{"series": "CH2CCCCH*, on the clean faces of conductors", "what_changes": "the face", "about": "These values are gathered from the members' own records, and the series may have further members that aren't given here. A pair of members is compared in the methods that have both. The methods disagree on it if two put it in opposite orders, each by more than any stated margin, and it's otherwise too close to tell if one is within that margin. Signs are counted likewise. A percentage is null where the mean size is within the margin. Agreement between methods doesn't show that they're right.", "quantities": [{"quantity": "the energy of 5 CH4(g) → CH2CCCCH* + 8.5 H2(g), in eV", "methods_and_checks": ["Plane-wave PAW DFT. rev-vdW-DF2 made the structures and vibrations, from starts that learned potentials proposed, and r²SCAN+rVV10, optB88-vdW and RPBE are single points on those structures. optB88-vdW is close kin to rev-vdW-DF2, so their agreement shows little, and RPBE has no dispersion, so it binds large fragments too weakly. A star marks what is adsorbed. Each fragment is alone in its cell on a clean face, where a film that grows is crowded and rough. Energies are electronic, with no zero-point energy unless they say so. Against 9 binding energies of H, O and small molecules on Ru, Rh and Ir, derived from measurements, the mean absolute error was 0.33 eV (29% of the mean size) in rev-vdW-DF2, 0.49 (43%) in r²SCAN+rVV10, 0.33 (29%) in optB88-vdW and 0.29 (25%) in RPBE. In rev-vdW-DF2, all of them were too strong. RPBE's error is mostly that of NH₃ and two alkanes, which it binds too weakly or not at all. In rev-vdW-DF2, 7 differences between them of over 0.2 eV (0.61 on average) were 25% off, and 100% had the right sign. So rev-vdW-DF2 missed our pass mark (0.2 eV and 25%, with differences under 50% off and 85% right in sign). Trends between faces are barely tested. No measured case had a halogen, a precursor or a large ligand, or was on Mo or a compound."], "members": [{"member": "CoSi₂(110)", "rev-vdW-DF2": 6.29, "r²SCAN+rVV10": 6.83, "optB88-vdW": 6.37, "RPBE": 7.99}, {"member": "Mo(110)", "rev-vdW-DF2": 4.26, "r²SCAN+rVV10": 4.77, "optB88-vdW": 4.42, "RPBE": 5.94}], "agreement": {"margin": 0.05, "all methods but RPBE": {"on_each_member's_sign": {"agree": 2, "disagree": 0}, "on_each_pair's_order": {"agree": 1, "disagree": 0}}, "all methods": {"on_each_member's_sign": {"agree": 2, "disagree": 0}, "on_each_pair's_order": {"agree": 1, "disagree": 0}}, "r²SCAN+rVV10 against rev-vdW-DF2": {"on_each_member's_sign": {"agree": 2, "disagree": 0}, "on_each_pair's_order": {"agree": 1, "disagree": 0}, "mean_difference": 0.525, "mean_absolute_difference_as_percent_of_the_mean_size": 10.0, "mean_absolute_difference_in_changes_between_members_as_percent_of_their_mean_size": 1.5}, "optB88-vdW against rev-vdW-DF2": {"on_each_member's_sign": {"agree": 2, "disagree": 0}, "on_each_pair's_order": {"agree": 1, "disagree": 0}, "mean_difference": 0.12, "mean_absolute_difference_as_percent_of_the_mean_size": 2.3, "mean_absolute_difference_in_changes_between_members_as_percent_of_their_mean_size": 3.9}, "RPBE against rev-vdW-DF2": {"on_each_member's_sign": {"agree": 2, "disagree": 0}, "on_each_pair's_order": {"agree": 1, "disagree": 0}, "mean_difference": 1.69, "mean_absolute_difference_as_percent_of_the_mean_size": 32.0, "mean_absolute_difference_in_changes_between_members_as_percent_of_their_mean_size": 1.0}}}]}